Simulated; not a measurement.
{"formula": "Ti3NiRhIrGa3", "space_group": "P-6", "property": "orbital make-up of the electronic states", "method": {"name": "r²SCAN, with Löwdin's projections of the states", "program": "our DFT code", "known_error": "In our tests on 61 crystals, our DFT code and VASP agreed within 0.05 eV on a centre and 1 point on a share nine times in ten, but another choice of orbitals often changes a share by 10 to 60% of itself, and typically moves a centre by 0.1 eV, or by 0.3 for an early metal's d and 0.7 for a metal's p."}, "notes": ["Our DFT code projects the states on free atoms' orbitals, made orthogonal by Löwdin's method, and our own script averages over energy, so counts and shares are approximate.", "A shell's centre is the mean energy of the middle 80% of its filled states, over all its element's atoms, and its marks are the means around their 10% and 90% points. Its count includes its share of the bonds, so a formally empty shell has one too.", "Energies are from the Fermi level, and states are counted down to −12 eV, or −17 for Ti 3d, Ga 4s and Ga 4p. A shell may have gaps between its marks, so its centre is a mean and needn't be a level. Weight in a distant band can pull a mark far out, and the centre too.", "Densities of states are of both spins, and are converged to about 5%, except beside narrow peaks and in dips. Those at the Fermi level are averaged over about 0.1 eV, so beside a steep edge they take in its tail.", "The rest of the states lies in shells that aren't named, such as most elements' outer s, or in no orbital, as between the atoms. Most metals' empty p shells aren't projected on, so their neighbours' counts and shares take in part of that weight.", "These states are calculated without spin–orbit coupling, which would split Ir 5d."], "structure": {"cell": {"a": 7.082, "c": 3.002}, "sites": [["Ti", "3j", 0.3852, 0.0008, 0], ["Ni", "1a", 0, 0, 0], ["Rh", "1d", "1/3", "2/3", 0.5], ["Ir", "1f", "2/3", "1/3", 0.5], ["Ga", "3k", 0.0025, 0.7311, 0.5]], "relaxed_in": "r²SCAN", "starting_structure": "a calculated one from the Open Quantum Materials Database"}, "values": {"filled_shells": {"Ti 3d": {"electrons_per_atom": 2.8, "centre_eV": -2.24, "lower_mark_eV": -5.2, "upper_mark_eV": -0.4}, "Ni 3d": {"electrons_per_atom": 8.8, "centre_eV": -2.23, "lower_mark_eV": -3.5, "upper_mark_eV": -1.0}, "Rh 4d": {"electrons_per_atom": 8.3, "centre_eV": -3.2, "lower_mark_eV": -4.6, "upper_mark_eV": -1.8}, "Ir 5d": {"electrons_per_atom": 7.9, "centre_eV": -3.52, "lower_mark_eV": -5.1, "upper_mark_eV": -1.9}, "Ga 4s": {"electrons_per_atom": 1.2, "centre_eV": -7.11, "lower_mark_eV": -9.4, "upper_mark_eV": -2.8}, "Ga 4p": {"electrons_per_atom": 2.5, "centre_eV": -3.33, "lower_mark_eV": -7.0, "upper_mark_eV": -0.7}}, "states_at_the_fermi_level_per_eV_per_atom": 0.19, "mean_states_per_eV_per_atom_in_ranges_from_the_fermi_level": {"−1.5 to 0 eV": 0.63, "−0.3 to 0 eV": 0.33, "0 to 0.3 eV": 0.34, "0 to 1.5 eV": 0.79}, "shares_at_the_fermi_level_percent": {"Ti 3d": 52, "Ga 4p": 19, "Ni 3d": 14, "Rh 4d": 4, "Ir 5d": 4, "Ga 4s": 1, "the rest": 6}, "states_at_the_fermi_level_per_eV_per_atom_of_its_element": {"Ti 3d": 0.3, "Ni 3d": 0.24, "Rh 4d": 0.077, "Ir 5d": 0.065, "Ga 4s": 0.007, "Ga 4p": 0.11}}, "ground_state": {"method": "r²SCAN", "program": "our DFT code", "energy_above_hull_meV_per_atom": 0, "magnetic_order": "none"}, "notes_on_the_results": {"notes": ["Within 1.5 eV of the Fermi level the density of states, per eV and atom and averaged over about 0.1 eV, is highest (1.47) at +1.35 eV. Within 1.5 eV of the Fermi level it is lowest (0.19) at −0.05 eV."]}, "run_times": {"this_property": ["Our DFT code, r²SCAN single point with density of states (9 atoms, 432 k-points, 2,662-point k-mesh for the density of states): 33 s on 16 vCPUs (AMD EPYC)."]}}